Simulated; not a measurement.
{"formula": "Cu2MgSiSe1.5S2.5", "space_group": "Pmn2_1", "property": "random alloy", "of": {"alloy": "Cu2MgSi(Se1-xSx)4", "x": 0.625}, "method": {"name": "r²SCAN on a special quasirandom cell of 96 atoms, at 0 K and without the entropy of mixing; the gap is HSE06's without spin–orbit coupling, self-consistent on one k-point, plus what a dense mesh adds in the end members, and with degenerate band edges averaged", "program": "The DFT code, and icet 4.0 for the arrangement", "known_error": "In our tests on 80 compounds of Cu or Ag, HSE06 missed the measured gap by 0.35 eV on average, and was usually too narrow; in 15 alloys, mostly of tetrahedral semiconductors, its bowing was 0.2 eV off on average."}, "notes": ["A point with no name holds a band edge of an end member, and in the alloy may lie on a valley's slope.", "The distances are means over each shared site's 4 nearest atoms.", "Se is spread evenly over 3 kinds of site, though real atoms may prefer one.", "The formation energy is relative to fcc Cu, hcp Mg, diamond Si, trigonal Se and orthorhombic S₈.", "Coordinates of k are in the reciprocal axes of the conventional cell."], "values": {"band_gap_eV": 2.68, "band_gap_with_spin_orbit_eV": 2.67, "gap_type": "direct", "valence_top_at": "Γ", "conduction_bottom_at": "Γ", "gaps_to_the_conduction_edge_at_other_points_eV": {"near k = (0, 0, 0.39)": 2.95}, "bowing_at_this_x_eV": 0.13, "end_members_gaps_in_this_structure_eV": {"Cu2MgSiSe4": 2.1, "Cu2MgSiS4": 3.07}, "mixing_energy_meV_per_atom": 6.7, "interaction_parameter_eV_per_shared_site": 0.058, "formation_energy_eV_per_atom": -0.763, "density_g_per_cm3": 3.96, "volume_Å3_per_atom": 19.81, "volume_above_vegards_law_percent": -0.1, "mean_nearest_neighbour_distances_Å": {"Cu–Se": 2.42, "Cu–S": 2.3, "Mg–Se": 2.57, "Mg–S": 2.47, "Si–Se": 2.28, "Si–S": 2.15}}, "structure": {"cell": {"a": 7.692, "b": 6.541, "c": 6.301}, "sites": [["Cu", "4b", 0.247, 0.1766, 0], ["Mg", "2a", 0, 0.3441, 0.4904], ["Si", "2a", 0, 0.6768, 0.9912], [{"Se": 0.375, "S": 0.625}, "2a", 0, 0.3566, 0.8881], [{"Se": 0.375, "S": 0.625}, "2a", 0, 0.6955, 0.3409], [{"Se": 0.375, "S": 0.625}, "4b", 0.2295, 0.8389, 0.8683]], "relaxed_in": "r²SCAN", "starting_structure": "one between the relaxed Cu2MgSiSe4 and Cu2MgSiS4, both begun in the structure of Cu2MgSiSe4, which is a measured one from the Crystallography Open Database"}, "ground_state": {"method": "r²SCAN", "program": "dft", "energy_above_hull_meV_per_atom": 20}, "notes_on_the_results": {"notes": ["Among measured and predicted phases the hull is of Mg2SiS4 (Pnma), Cu3SiSe4 (I-42m), Cu3SiS4 (I-42m) and Cu, and lies 13 meV per atom below the end members in this structure, from which the mixing energy is taken.", "The structure is the supercell's average, in Cu2MgSiSe4's symmetry, and the atoms lie up to 0.20 Å from its sites. A learned potential took the relaxation's first steps, and DFT finished it."]}, "run_times": {"this_property": ["r²SCAN single point, 2 runs (16 atoms): 31 s (120 k-points) and 72 s (36 k-points, spin-polarised) on 4 vCPUs.", "r²SCAN relaxation (16 atoms, 36 k-points, 5 steps): 42 s on 4 vCPUs (Intel Xeon 6975P-C).", "r²SCAN single point with band energies (16 atoms, 36 k-points, bands at 66 k-points): 22 s on 16 vCPUs (AMD EPYC).", "r²SCAN single point with band energies (16 atoms, 36 k-points, bands at 4 k-points): 26 s on 4 vCPUs (Intel Xeon 6975P-C).", "The learned potential PET-MAD, first guess at the structure, which DFT may not use (16 atoms): 21 s on 4 vCPUs (Intel Xeon).", "r²SCAN single point, 4 runs (16 atoms): from 31 s (36 k-points, spin-polarised) to 44 s (48 k-points) on 4 vCPUs (Intel Xeon), summing to 2.5 min.", "r²SCAN relaxation (16 atoms, 36 k-points, 5 steps): 23 s on 4 vCPUs (Intel Xeon).", "r²SCAN relaxation (96 atoms, 2×2×2 k-mesh, 4 steps): 1.8 min on 16 vCPUs (Intel Xeon).", "r²SCAN single point with band energies, 2 runs: 18 s (16 atoms, 36 k-points, bands at 72 k-points) and 32 s (96 atoms, 1 k-point, bands at 4 k-points) on 16 vCPUs (Intel Xeon).", "r²SCAN single point with band energies, 3 runs (16 atoms, bands at 4 k-points): from 13 s to 24 s (both of those: 6 k-points) on 4 vCPUs (Intel Xeon), summing to 55 s.", "The learned potential PET-MAD, relaxations of the shaken end members, with the choice of their supercell (96 atoms): 53 s on 4 vCPUs (AMD EPYC).", "HSE06 single point with band energies, 4 runs (16 atoms, bands at 4 k-points): from 31 s (6 k-points) to 82 s (54 k-points) on 16 vCPUs (Intel Xeon), summing to 3.5 min.", "icet and the learned potential PET-MAD, search for a special quasirandom structure, and its relaxation to start DFT from (96 atoms): 66 s on 4 vCPUs (Intel Xeon).", "r²SCAN+SOC single point with band energies, 2 runs (16 atoms, 6 k-points, bands at 4 k-points): 42 to 61 s each on 4 vCPUs (Intel Xeon).", "HSE06 single point with unfolded bands (96 atoms, 1 k-point, bands at 4 k-points): 43 min on 16 vCPUs (Intel Xeon).", "Together these used 14 vCPU-hours.", "Its runs, timed or not, include those on its pure end members."]}}